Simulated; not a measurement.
{"property": "XPS core-level shifts at a defect", "host": "monoclinic HfO₂", "formula": "HfO2", "space_group": "P2_1/c", "defect": "Mg on a site of Hf next to a vacancy of O", "symbol": "Mg_Hf–v_O(-2)", "charge": -2, "series": ["Core-level shifts of Mg in monoclinic HfO₂", "Core-level shifts of the host's atoms around a guest on a site of Hf next to a vacancy of O in monoclinic HfO₂"], "method": "Every value is calculated by DFT, and not measured, in the plane-wave PAW program VASP 6.6.1. The cell has 144 sites, on a lattice from r²SCAN in our DFT code, with one mean-value k-point, a cutoff of 410 eV and the PAW files Hf_sv_GW, Mg_GW and O. The start is the lowest state of this charge in an earlier search of many sites, shapes and spins, in r²SCAN and HSE06. Its relaxation is in the meta-GGA r²SCAN, as a closed shell. That state's bonds, charges and core levels are used to choose at most three atoms, within 5.5 Å of the defect. On that structure, r²SCAN, the screened hybrid HSE06 and the GGA PBEsol give each one's binding energy as the difference of two total energies (ΔSCF), without and with a whole core hole. Its electron leaves the cell, the valence electrons relax, and the atoms and the other core electrons are held. The hole has no spin, and there is no spin–orbit coupling. Such an energy holds a constant of the PAW file, so only its shift is given, from a reference in the same supercell. Our own code aligns each cell with the perfect one by its far atoms' core levels, and takes out the potential of a charged defect's images, as Kumagai and Oba's point charges (Phys. Rev. B 89, 195205) in the crystal's calculated static permittivity. Bader charges are from critic2, with the smooth valence density summed in the whole density's basins, so they can differ from all-electron ones. The warm-ups start from neutral atoms' density, which in a charged cell draws a harmless warning from VASP's mixer (BRMIX).", "definitions": "A positive shift is to a higher binding energy. It's that between two peaks of one sample, with one Fermi level, in the limit of few defects. A defect that moves the Fermi level also moves all the peaks together, which isn't counted. A charged defect's own potential is counted, with no screening by free carriers or by a nearby defect of the other sign. The initial-state part is from the Kohn–Sham core level in the ground state, and the screening part is the rest, which is negative where the electrons screen the hole better than at the reference. The final state is the one that an SCF with a closed shell reached, and there are no satellites, widths or intensities. Few atoms lie beside a dilute defect, so a shift doesn't show that its peak could be seen. A small v is a vacancy.", "lab_check": "This method missed its lab check, whose mark was a mean miss of 25%. On 36 shifts of a host's atom with one or two known bonds changed, r²SCAN's mean miss was 0.63 eV, or 56% of the measured shifts' mean size (59% in HSE06 and 52% in PBEsol). Of the 34 that were measured at 0.3 eV or more, it gave 33 the right sign and 1 almost no shift, but it gave the smaller shift of Si–H in silicon the wrong sign. All are lines of O, C, Si, Ge or As, so no metal's line was checked, and none was measured at a lone defect in a bulk crystal. They are of the same bond at a surface, at an interface or in a film, where its strain, screening and charge differ. Our shift was too large in 13 of the 14 where our defect was charged (mostly O–H), and too small in 15 of the 22 where it was neutral. On 6 shifts between two forms of a guest, mostly in heavily doped or implanted samples, r²SCAN's mean miss was 2.55 eV (89%), with every sign right. Most of that miss is from two shifts in SiO₂ between forms of opposite charge, which it made about 2.5 times too large.", "known_error": "In our tests in r²SCAN, a cell about twice as large moved 35 shifts at 16 charged defects by a mean 0.02 eV (1.5% of their mean size) and at most 0.08, and 12 shifts at 6 neutral ones by a mean 0.04 eV (6%) and at most 0.15, at a deep defect in silicon. A cutoff of 600 eV with harder PAW files for the light elements moved 20 shifts by a mean 0.01 eV (0.7%). Like atoms' core levels in the perfect cells differ by up to 0.04 eV, and mostly by under 0.01, so a shift of under 0.1 eV means little. Searching 61 defects again, with three times the random moves, found a lower state at 7 of their 183 stable charges (4%).", "notes": ["Any electrons in the empty site are counted in its neighbours' Bader charges, and can be shared out unevenly among like atoms, so only their sum is reliable.", "In our test on one pair of gas molecules, the frozen core of this PAW file for Mg made the Mg 2p shift 13% larger than all-electron ΔSCF's in PySCF.", "In our tests on a few gas molecules, this PAW file for Hf, with its frozen core, made Hf 4f shifts from the HfO₂ molecule's line about 0.3 eV (19%) larger than all-electron ΔSCF's in PySCF."], "lines": [{"line": "Mg 2p", "atom": "Mg1", "which": "the defect's own Mg", "neighbours_in_r²SCAN": "6 O at 2.02 to 2.44 Å", "Bader_charge_in_r²SCAN_e": 1.7, "against": "the line of Mg_Hf(-2) in the same crystal", "shift_eV": {"r²SCAN": -0.21, "HSE06": -0.21, "PBEsol": -0.21}, "agreement_between_methods": "The three methods agree on the sign. They span 0.00 eV, or 0% of their mean size.", "parts_in_r²SCAN_eV": {"initial_state": 0.0, "screening": -0.21}, "alignment_and_images_included_in_r²SCAN_eV": -0.03, "reference_sites_in_r²SCAN": [{"neighbours": "7 O at 2.01 to 2.49 Å", "Bader_charge_e": 1.71}]}, {"line": "O 1s", "atom": "O3", "which": "the O whose bonds the defect changes most, or one of several such, which is on or near a site of its own, 2.0 Å from the nearest part of the defect", "neighbours_in_r²SCAN": "2 Hf at 1.99 to 2.07 Å and 1 Mg at 2.02 Å", "Bader_charge_in_r²SCAN_e": -1.32, "against": "the line of O on the same kind of site in the perfect crystal", "shift_eV": {"r²SCAN": -0.93, "HSE06": -0.97, "PBEsol": -0.9}, "shift_from_the_mean_line_of_all_its_sites_eV": {"r²SCAN": -1.17, "HSE06": -1.22, "PBEsol": -1.14}, "agreement_between_methods": "The three methods agree on the sign. They span 0.07 eV, or 7% of their mean size.", "parts_in_r²SCAN_eV": {"initial_state": -0.99, "screening": 0.06}, "alignment_and_images_included_in_r²SCAN_eV": -0.49, "reference_sites_in_r²SCAN": [{"share": 0.5, "neighbours": "4 Hf at 2.14 to 2.25 Å", "Bader_charge_e": -1.35, "shift_from_the_mean_eV": 0.24}, {"is_this_atom's": true, "share": 0.5, "neighbours": "3 Hf at 2.04 to 2.14 Å", "Bader_charge_e": -1.29, "shift_from_the_mean_eV": -0.24}]}, {"line": "Hf 4f", "atom": "Hf4", "which": "the Hf whose bonds the defect changes most, or one of several such, which is on or near a site of its own, 2.1 Å from the nearest part of the defect", "neighbours_in_r²SCAN": "6 O at 2.07 to 2.22 Å", "Bader_charge_in_r²SCAN_e": 2.08, "against": "the line of Hf in the perfect crystal", "shift_eV": {"r²SCAN": -1.19, "HSE06": -1.23, "PBEsol": -1.06}, "agreement_between_methods": "The three methods agree on the sign. They span 0.17 eV, or 15% of their mean size.", "parts_in_r²SCAN_eV": {"initial_state": -0.75, "screening": -0.44}, "alignment_and_images_included_in_r²SCAN_eV": -0.49, "reference_sites_in_r²SCAN": [{"neighbours": "7 O at 2.04 to 2.25 Å", "Bader_charge_e": 2.65}]}], "structure_in_r²SCAN": {"shape": "One Mg lies on a 7-fold site of Hf, with 6 O at 2.02 to 2.44 Å. A 4-fold site of O is empty, 2.27 Å from the Mg. The empty site of O is of kind 1 of 2, which has 4 Hf at 2.14 to 2.25 Å in the perfect crystal.", "largest_force_eV_per_Å": 0.03, "triplet_above_the_closed_shell_at_this_structure_and_k_point_eV": 1.4, "nearest_and_most_shifted_atoms": {"columns": "atom, x, y and z (Å from the defect's middle), Bader charge (e), and initial-state shift (eV; Hf 4f, Mg 2p and O 1s) from its own site in the perfect crystal, or for one of the defect's own atoms from its reference", "rows": ["Mg1 0.585 0.771 -0.593 +1.70 +0.00", "O2 2.254 -0.328 -0.313 -1.33 -0.95", "O3 1.657 2.315 -1.344 -1.32 -0.99", "Hf4 -2.107 0.337 1.540 +2.08 -0.75", "Hf5 0.023 -2.243 1.983 +2.27 -0.56", "O6 1.251 1.440 1.337 -1.32 -0.88", "O7 -0.180 -0.704 -2.000 -1.40 -0.79", "Hf8 -1.695 -1.770 -1.011 +2.35 -0.80", "O9 -1.110 1.873 0.400 -1.39 -0.85", "O10 -0.721 1.890 -2.319 -1.35 -0.88", "O11 -2.893 -0.292 -0.331 -1.31 -0.33", "O12 -1.046 -3.257 0.366 -1.37 -0.20", "O13 -1.003 -0.683 3.172 -1.37 -0.21", "O14 1.759 -1.176 2.280 -1.31 -0.41", "Hf15 2.907 0.342 1.531 +2.63 -0.58", "O16 -3.344 -1.145 2.297 -1.30 -0.39"]}, "references": {"Mg_Hf(-2)": "One Mg lies on a 7-fold site of Hf, with 7 O at 2.01 to 2.49 Å."}, "primitive_cell_Å": ["5.1136 0.0000 -0.0068", "0.0000 5.1816 0.0000", "-0.8647 0.0000 5.2237"], "supercell_matrix": [[-1, 2, -1], [1, 2, 1], [2, -1, -1]], "nearest_image_Å": 12.4}, "run_times": ["r²SCAN relaxation in VASP, with core levels and a triplet's single point, 2 runs (143 to 144 atoms): 705 to 708 s each on 16 vCPUs (AMD EPYC).", "r²SCAN relaxation of the perfect cell in VASP, with core levels and Bader charges (144 atoms): 341 s on 16 vCPUs (AMD EPYC).", "r²SCAN single point in VASP, and its Bader charges in critic2, 3 runs (143 to 144 atoms): 257 to 359 s each on 16 vCPUs (AMD EPYC).", "r²SCAN single points without a core hole and with each, in VASP, from a semilocal warm-up, 4 runs (143 to 144 atoms): 500 to 1,091 s each on 16 vCPUs (AMD EPYC, Intel Xeon).", "HSE06 single point without a core hole, in VASP, from a semilocal warm-up, 3 runs (143 to 144 atoms): 1,096 to 2,335 s each on 16 vCPUs (AMD EPYC, Intel Xeon).", "HSE06 single point with a core hole, in VASP, from a semilocal warm-up, 7 runs (143 to 144 atoms): 1,216 to 2,078 s each on 16 vCPUs (AMD EPYC, Intel Xeon).", "PBEsol single points without a core hole and with each, in VASP, from a semilocal warm-up, 4 runs (143 to 144 atoms): 219 to 1,471 s each on 16 vCPUs (AMD EPYC).", "PBEsol single point without a core hole, in VASP, from a semilocal warm-up (144 atoms): 222 s on 16 vCPUs (AMD EPYC)."]}